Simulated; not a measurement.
{"formula": "SrPd9As2", "space_group": "I4_1/amd", "property": "electric field gradients and quadrupole couplings", "method": {"name": "r²SCAN", "program": "dft", "known_error": "In our tests on 74 crystals, 83 quadrupole couplings of various elements lay typically 10% from the measured ones, and within 25% four times in five, though small ones can be far off."}, "notes": ["The gradients are for atoms at rest. Vzz is the tensor's principal value of largest size. A coupling is the size of eQVzz/h, for the isotope's tabulated quadrupole moment Q (Stone, IAEA, INDC(NDS)-0833, 2021). A site's number counts its element's sites in the structure's order."], "caution": "Some of these results are doubtful; see the notes after them.", "values": {"sites": {"Sr": {"Vzz_1e21_V_per_m2": 0.85, "asymmetry": 0.0, "isotope": "87Sr", "quadrupole_coupling_size_MHz": 6.28, "highest_NQR_line_MHz": 1.05}, "Pd1": {"Vzz_1e21_V_per_m2": null}, "Pd2": {"Vzz_1e21_V_per_m2": null}, "As": {"Vzz_1e21_V_per_m2": 5.79, "asymmetry": 0.86, "Vzz_axis": "at 86° to its shortest bond (to Pd)", "isotope": "75As", "quadrupole_coupling_size_MHz": 43.5, "highest_NQR_line_MHz": 24.3}}}, "structure": {"origin_choice": 2, "cell": {"a": 10.976, "c": 6.728}, "sites": [["Sr", "4a", 0, 0.75, 0.125], ["Pd", "4b", 0, 0.25, 0.375], ["Pd", "32i", 0.1225, 0.0497, 0.1863], ["As", "8d", 0, 0, 0.5]], "relaxed_in": "r²SCAN", "starting_structure": "a calculated one from the Alexandria database"}, "ground_state": {"method": "r²SCAN", "program": "dft", "energy_above_hull_meV_per_atom": 53, "magnetic_order": "none"}, "notes_on_the_results": {"notes": ["In 10²¹ V/m², Vzz comes out as +2.84 (asymmetry 0.00) at Pd1 and +5.03 (asymmetry 0.71) at Pd2. That isn't given as a value, since it's what is left of large parts that cancel, on which our codes have disagreed.", "By Löwdin's projections, As's p orbital along the axis of Vzz holds 1.11 electrons, and the two across it 1.13 each on average. These counts move charge from anions to cations, so they compare only between sites with like neighbours, and to about 0.03 electron. In our tests an imbalance of under 0.2 electron followed the gradient poorly.", "At Sr, a coarser mesh of k-points may change the gradient by up to a quarter, or by 0.04 × 10²¹ V/m² where it is small.", "Where the asymmetry is near 1, Vzz's sign and axis say little."]}, "run_times": {"this_property": ["r²SCAN single point with electric field gradients, 2 runs (24 atoms): 25 s (500 k-points) and 35 s (256 k-points) on 16 vCPUs.", "r²SCAN single point (24 atoms, 256 k-points): 38 s on 16 vCPUs (Intel Xeon).", "Together these used 26 vCPU-minutes."]}}